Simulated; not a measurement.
{"formula": "Eu4Cd2TlPb", "space_group": "P4/mmm", "property": "Bader charges", "method": {"name": "r²SCAN, with Bader's analysis of the density", "program": "our DFT code", "known_error": "In our tests on over 100 crystals, our DFT code's and VASP's mean charges of an element differed by 0.01 e in the median, and by about 0.3 e at most, in perchlorates, where our DFT code's match a calculation with all the electrons."}, "notes": ["Sites are numbered by element in the order of the structure's list, and are given only where an element's atoms differ by 0.05 e or more.", "A Bader charge is not an oxidation state: in a salt it's usually smaller, and in an alloy it also counts how the atoms share the space.", "Our own script averages the atoms' charges, and gives any maximum of the density on a bond between two like atoms of a non-metal or metalloid to those atoms.", "Electrons between the atoms, as in an electride, count as an atom's unless the density has a maximum there.", "The values leave out spin–orbit coupling.", "The remaining notes are on the crystal's structure and ground state.", "r²SCAN puts Eu's filled 4f levels too high, which narrows the gap of a compound of divalent Eu or closes it, and its volume can be 5% too small.", "r²SCAN can choose the wrong magnetic order in a metal."], "caution": "The crystal's structure or ground state is in some doubt; see the notes after the results.", "values": {"mean_charges_e": {"Eu": 1.18, "Cd": -0.87, "Tl": -1.41, "Pb": -1.56}, "charges_of_unlike_sites_e": {"Cd1": -0.84, "Cd2": -0.9}, "mean_basin_volumes_Å3": {"Eu": 23.3, "Cd": 34.3, "Tl": 40.4, "Pb": 43.2}}, "structure": {"cell": {"a": 5.575, "c": 7.9}, "sites": [["Eu", "4i", 0, 0.5, 0.2522], ["Cd", "1a", 0, 0, 0], ["Cd", "1d", 0.5, 0.5, 0.5], ["Tl", "1b", 0, 0, 0.5], ["Pb", "1c", 0.5, 0.5, 0]], "relaxed_in": "r²SCAN", "starting_structure": "a calculated one from the Open Quantum Materials Database"}, "ground_state": {"method": "r²SCAN", "program": "our DFT code", "energy_above_hull_meV_per_atom": 0, "magnetic_order": "antiferromagnetic"}, "notes_on_the_results": {"notes": ["The remaining notes are on the crystal's structure and ground state.", "In its magnetic order, a distortion strains the crystal by up to 0.3%, which is averaged out in the structure that is given.", "Spin–orbit coupling takes the ground state's density of states at the Fermi level from 0.57 to 0.77 per eV per atom. So large a change may come from a sharp peak, and is then unreliable."]}, "run_times": {"this_property": ["Our DFT code, r²SCAN single point with Bader charges (16 atoms, 200 k-points, spin-polarised): 34 s on 16 vCPUs (AMD EPYC)."]}}